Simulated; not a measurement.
{"material": "amorphous Si₈₂Ti₁₂Na₆ oxide", "family": "silicate glasses and oxynitrides", "design": {"base": "Si", "second": "Ti", "second_percent": 12, "third": "Na", "third_percent": 6, "fourth": null, "fourth_percent": 0, "nitrogen": 0}, "nominal_atomic_percent": {"Na": 2.06, "O": 65.64, "Si": 28.18, "Ti": 4.12}, "method": "One cell of this glass, which learned potentials quenched from the melt and DFT then relaxed. One cell's values scatter about the glass's. Springs kept the hot anions from pairing. So fast a quench leaves more disorder than a real glass has, and the composition may really crystallise or unmix. VASP then calculated the cells in r²SCAN+rVV10 at one k-point, without spin. A cell counts as relaxed if no force is over 0.15 eV/Å. A learned potential proposes how the ions follow a strain or a field, and directions in which it slides are pinned. That can leave one cell's modulus a fifth too high. The moduli are Voigt's averages, an upper bound. Neighbours are counted within 1.32 times the cation's usual distance to its three nearest anions, and their means are over the cations. The mean bond length averages each kind of bond's median. The formation energy is from the elements' crystals and molecules, whose runs had their own cutoff and k-meshes, with no correction. The electrons' responses are plain r²SCAN's. The spectrum is of independent electrons on a finer mesh, with the empty bands raised by HSE06's shift. Tauc's line is fitted where α is 30,000 to 100,000 per cm, and no gap is given where it ends well below the cells' lowest transitions. The index is at 633 nm, from ε∞ in a finite field, with that spectrum's dispersion.", "check_against_measurements": {"summary": "Against measurements on dense films and bulk glasses of oxides and oxynitrides, this method's mean error, and its root-mean-square error in a change, were: density 1% low and 5% (45 cases); Young's modulus 18% low and 21% (29 cases); index 1% high and 3% (34 cases); dielectric constant κ 3% low and 37% (76 cases); Tauc gap 13% low and 23% (31 cases, and 1 with no value). Over amorphous materials of all sorts, they were 1% high and 2% for 50 bond lengths, and 1% high and 13% for 53 coordination numbers. No formation energy or thermal conductivity was compared.", "properties": {"density": {"bar": "met", "least_change_taken_as_resolved": "12%"}, "Young's modulus": {"bar": "missed, with an error in a change of 21% (23% among films), against a bar of 11% and 64% for predicting no change", "least_change_taken_as_resolved": "26%"}, "refractive index": {"bar": "missed, with an error in a change of 4.1% among films, against a bar of 3.5% and 19% for predicting no change", "least_change_taken_as_resolved": "7%"}, "dielectric constant κ": {"bar": "missed, with an error in a change of 37% (45% among films), against a bar of 15% and 90% for predicting no change", "least_change_taken_as_resolved": "45%"}, "Tauc gap": {"bar": "missed, with an error in a change of 23%, against a bar of 9% and 39% for predicting no change", "least_change_taken_as_resolved": "26%"}, "mean bond length": {"bar": "missed, with an error in a change of 2.7% among films, against a bar of 2% and 22% for predicting no change", "least_change_taken_as_resolved": "4%"}, "mean coordination number": {"bar": "missed, with an error in a change of 13% (15% among films), against a bar of 10% and 69% for predicting no change", "least_change_taken_as_resolved": "17%"}}}, "atoms_in_the_cell": {"Na": 2, "O": 65, "Si": 28, "Ti": 4}, "density_g_per_cm3": 2.305, "youngs_modulus_gpa": 65.256, "mean_coordination": 4.235, "mean_bond_length_angstrom": 1.739, "formation_energy_ev_per_atom": -2.974, "static_dielectric_constant": 5.092, "refractive_index": 1.525, "tauc_gap_ev": 5.111, "bulk_modulus_gpa": 38.634, "shear_modulus_gpa": 26.778, "electronic_dielectric_constant": 2.285, "hse06_gap_between_levels_at_gamma_ev": 4.535, "failures": [], "structure_from_the_learned_potential": {"cubic_cell_side_angstrom": 11.422, "positions_angstrom": {"Na": [[10.286, 4.497, 3.421], [4.644, 10.527, 9.284]], "O": [[10.651, 7.97, 9.742], [8.6, 7.737, 2.527], [7.362, 5.36, 10.797], [10.992, 10.248, 8.477], [2.778, 4.045, 1.59], [9.662, 5.485, 9.81], [2.848, 8.982, 5.241], [2.31, 5.205, 8.371], [1.547, 8.721, 7.498], [5.197, 11.215, 2.042], [3.052, 1.385, 1.147], [0.464, 11.168, 1.563], [3.643, 7.124, 6.573], [4.907, 0.53, 11.095], [0.67, 5.852, 10.364], [1.164, 11.345, 4.11], [4.862, 6.151, 8.63], [6.188, 8.029, 6.601], [2.084, 7.977, 0.702], [1.262, 9.6, 10.265], [1.217, 6.799, 5.701], [9.349, 5.556, 1.096], [6.122, 2.153, 9.426], [7.879, 4.046, 4.924], [8.419, 2.955, 2.29], [5.79, 0.234, 4.594], [3.441, 8.151, 9.815], [10.262, 10.284, 11.03], [1.333, 4.04, 3.721], [7.743, 5.929, 6.825], [6.307, 5.275, 3.114], [9.129, 3.298, 11.208], [7.273, 10.162, 2.869], [8.883, 9.156, 4.601], [5.223, 9.183, 4.057], [0.96, 8.922, 2.899], [1.118, 2.166, 5.532], [3.352, 0.823, 5.442], [4.435, 3.59, 7.929], [11.402, 4.526, 5.806], [8.766, 8.343, 7.061], [1.37, 6.246, 2.445], [3.527, 10.143, 11.362], [9.645, 1.01, 0.966], [3.645, 5.449, 3.61], [4.75, 10.337, 6.673], [5.468, 1.339, 7.014], [10.89, 7.616, 1.192], [7.133, 1.723, 0.386], [5.343, 3.181, 3.853], [9.684, 10.072, 2.184], [4.852, 3.08, 0.221], [6.947, 3.484, 7.298], [2.731, 4.326, 5.948], [3.559, 5.776, 10.876], [10.125, 6.871, 5.401], [1.243, 11.282, 6.735], [8.367, 7.701, 11.393], [7.428, 7.433, 8.98], [2.901, 10.594, 2.25], [5.489, 5.085, 5.647], [11.095, 6.253, 7.816], [2.345, 3.161, 10.667], [5.695, 7.38, 10.879], [10.978, 9.358, 6.007]], "Si": [[1.742, 0.667, 5.421], [5.792, 10.555, 3.371], [4.829, 0.36, 5.905], [0.973, 7.705, 1.834], [7.209, 6.97, 10.497], [8.583, 2.195, 0.85], [9.322, 7.2, 1.191], [1.379, 3.744, 5.342], [2.302, 4.967, 2.806], [3.261, 2.866, 0.567], [10.916, 6.418, 9.409], [4.421, 6.847, 10.002], [11.297, 6.091, 6.234], [11.121, 9.507, 9.906], [5.746, 1.878, 10.986], [7.036, 4.648, 6.2], [7.454, 7.44, 7.373], [9.696, 8.426, 5.758], [5.715, 2.641, 7.943], [3.878, 11.345, 1.058], [2.242, 7.903, 6.256], [10.371, 10.995, 1.065], [2.563, 8.952, 10.938], [1.406, 10.511, 2.738], [0.494, 9.935, 7.189], [5.027, 4.794, 4.065], [8.584, 9.287, 3.042], [8.887, 4.871, 11.075]], "Ti": [[7.064, 3.633, 3.349], [2.191, 4.897, 10.121], [4.692, 8.748, 5.735], [3.778, 5.202, 7.329]]}}, "structure_relaxed_by_dft": {"cubic_cell_side_angstrom": 11.414, "positions_angstrom": {"Na": [[10.222, 4.519, 3.534], [4.669, 10.484, 9.272]], "O": [[10.588, 7.973, 9.728], [8.608, 7.711, 2.537], [7.356, 5.357, 10.789], [10.997, 10.24, 8.465], [2.761, 4.056, 1.58], [9.659, 5.466, 9.782], [2.868, 8.966, 5.223], [2.308, 5.243, 8.36], [1.577, 8.705, 7.495], [5.203, 11.221, 2.027], [3.043, 1.392, 1.159], [0.473, 11.149, 1.554], [3.655, 7.103, 6.564], [4.879, 0.533, 11.076], [0.665, 5.886, 10.364], [1.15, 11.337, 4.105], [4.878, 6.149, 8.622], [6.199, 8.015, 6.587], [2.099, 7.955, 0.714], [1.239, 9.548, 10.271], [1.227, 6.794, 5.684], [9.359, 5.553, 1.077], [6.107, 2.161, 9.419], [7.863, 4.073, 4.9], [8.369, 2.977, 2.272], [5.813, 0.247, 4.577], [3.44, 8.139, 9.807], [10.245, 10.29, 11.021], [1.333, 4.032, 3.727], [7.755, 5.92, 6.842], [6.276, 5.301, 3.119], [9.115, 3.285, 11.188], [7.28, 10.146, 2.859], [8.885, 9.149, 4.603], [5.226, 9.189, 4.042], [0.963, 8.912, 2.904], [1.138, 2.158, 5.541], [3.361, 0.8, 5.405], [4.427, 3.595, 7.927], [11.409, 4.517, 5.825], [8.778, 8.328, 7.066], [1.332, 6.235, 2.449], [3.502, 10.137, 11.361], [9.627, 1.009, 1.001], [3.62, 5.471, 3.609], [4.768, 10.319, 6.647], [5.446, 1.34, 7.002], [10.886, 7.632, 1.171], [7.125, 1.696, 0.37], [5.313, 3.21, 3.874], [9.691, 10.046, 2.184], [4.854, 3.078, 0.241], [6.94, 3.47, 7.274], [2.743, 4.328, 5.943], [3.545, 5.754, 10.854], [10.121, 6.85, 5.385], [1.267, 11.255, 6.726], [8.349, 7.704, 11.397], [7.405, 7.442, 8.984], [2.914, 10.588, 2.269], [5.485, 5.114, 5.664], [11.102, 6.273, 7.809], [2.353, 3.153, 10.644], [5.68, 7.367, 10.888], [10.997, 9.32, 6.003]], "Si": [[1.751, 0.656, 5.412], [5.801, 10.557, 3.353], [4.839, 0.354, 5.882], [0.969, 7.699, 1.831], [7.195, 6.97, 10.5], [8.566, 2.19, 0.844], [9.324, 7.196, 1.185], [1.39, 3.735, 5.346], [2.282, 4.97, 2.802], [3.252, 2.87, 0.566], [10.898, 6.428, 9.401], [4.415, 6.832, 9.996], [11.301, 6.089, 6.232], [11.092, 9.499, 9.899], [5.734, 1.874, 10.975], [7.034, 4.655, 6.199], [7.459, 7.434, 7.379], [9.698, 8.409, 5.754], [5.706, 2.638, 7.933], [3.87, 11.343, 1.056], [2.26, 7.888, 6.244], [10.364, 10.986, 1.07], [2.558, 8.933, 10.935], [1.411, 10.498, 2.739], [0.513, 9.913, 7.183], [5.0, 4.829, 4.086], [8.587, 9.267, 3.041], [8.885, 4.863, 11.055]], "Ti": [[7.024, 3.654, 3.333], [2.166, 4.893, 10.104], [4.713, 8.728, 5.713], [3.785, 5.21, 7.327]]}}, "run_times": ["melt and quench on the learned potential PET-MAD-S 1.6 (with VASP's single points, to correct its pressure), 6 runs (99 atoms): 5,600 to 7,815 s each on 4 vCPUs (AMD EPYC).", "r²SCAN+rVV10 relaxation in VASP, 6 runs (99 atoms): 497 to 1,166 s each on 16 vCPUs (AMD EPYC, Intel Xeon).", "r²SCAN response to a field in VASP, 4 runs (99 atoms): 1,137 to 2,164 s each on 16 vCPUs (AMD EPYC, Intel Xeon).", "r²SCAN response to a field in VASP (again, by damped steps, as the Born charges had missed their sum rule), 2 runs (99 atoms): 1,230 to 1,497 s each on 16 vCPUs (Intel Xeon).", "r²SCAN+rVV10 force constants in VASP, 4 runs (99 atoms): 838 to 1,392 s each on 16 vCPUs (AMD EPYC, Intel Xeon).", "r²SCAN+rVV10 elastic constants in VASP, 6 runs (99 atoms): 1,364 to 3,191 s each on 16 vCPUs (AMD EPYC, Intel Xeon).", "HSE06 levels in VASP, 4 runs (99 atoms): 150 to 216 s each on 16 vCPUs (AMD EPYC).", "r²SCAN optical spectrum in VASP, 4 runs (99 atoms): 341 to 1,078 s each on 16 vCPUs (AMD EPYC, Intel Xeon)."]}